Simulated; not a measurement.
{"formula": "SrMgNi", "space_group": "Immm", "property": "electric field gradients and quadrupole couplings", "method": {"name": "r²SCAN", "program": "our DFT code", "known_error": "In our tests on 74 crystals, 83 quadrupole couplings of various elements lay typically 10% from the measured ones, and within 25% four times in five, though small ones can be far off."}, "notes": ["The gradients are for atoms at rest. Vzz is the tensor's principal value of largest size. A coupling is the size of eQVzz/h, for the isotope's tabulated quadrupole moment Q (Stone, IAEA, INDC(NDS)-0833, 2021).", "The gradient at Ni is less sure than the known error says. In our repeats of gradients over 0.3 × 10²¹ V/m² that passed our other checks, our DFT code's and VASP's sizes differed by over a quarter at 17 of 48 sites of Ni and 12 of 44 of Ir, against 4% of all others."], "caution": "Some of these results are doubtful; see the notes after them.", "structure": {"cell": {"a": 4.096, "b": 6.347, "c": 11.585}, "sites": [["Sr", "4i", 0, 0, 0.2957], ["Mg", "4g", 0, 0.2215, 0], ["Ni", "4j", 0.5, 0, 0.0964]], "relaxed_in": "r²SCAN", "starting_structure": "a calculated one from the Alexandria database"}, "values": {"sites": {"Sr": {"Vzz_1e21_V_per_m2": 1.46, "asymmetry": 0.45, "isotope": "87Sr", "quadrupole_coupling_size_MHz": 10.8, "highest_NQR_line_MHz": 1.77}, "Mg": {"Vzz_1e21_V_per_m2": 0.79, "asymmetry": 0.94, "Vzz_axis": "along c", "isotope": "25Mg", "quadrupole_coupling_size_MHz": 3.82, "highest_NQR_line_MHz": 1.02}, "Ni": {"Vzz_1e21_V_per_m2": -2.31, "asymmetry": 0.65, "isotope": "61Ni", "quadrupole_coupling_size_MHz": 9.05, "highest_NQR_line_MHz": 4.83}}}, "ground_state": {"method": "r²SCAN", "program": "our DFT code", "energy_above_hull_meV_per_atom": 121, "magnetic_order": "none"}, "notes_on_the_results": {"notes": ["At Sr and Ni, a coarser mesh of k-points may change the gradient by up to a quarter, or by 0.04 × 10²¹ V/m² where it is small.", "Where the asymmetry is near 1, Vzz's sign and axis say little."]}, "run_times": {"this_property": ["Our DFT code, r²SCAN single point with electric field gradients, 2 runs (6 atoms): 6 s (1,296 k-points) and 16 s (2,560 k-points) on 16 vCPUs (AMD EPYC)."]}}